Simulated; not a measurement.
{"formula": "InAlP2", "space_group": "P-4m2", "property": "a dopant's or impurity's charge states, levels and formation energy", "of": {"defect": "Ba on Al's site"}, "series": ["Guests on Al's site in InAlP2 (P-4m2)", "Ba on Al's site in different crystals"], "results": {"r²SCAN": {"method": {"name": "r²SCAN supercell at one k-point, searched from several starting structures in PBEsol, corrected for its size, and set against HSE06's band edges, with the energies of the states that are stable or nearly so from a larger supercell of 96 atoms", "program": "VASP 6.6.1 for the supercells and the alignment of the band edges, and our DFT code for the host's permittivities, gap in HSE06 and competing phases, with our own scripts for the search, the relaxations and the size correction", "known_error": "As it's run here, 23 levels of single acceptors were 0.20 eV from measured ones on average, or 48% of their mean depth, and mostly too deep. It gave no value for 1 more, which may be the harder ones. The tests of the method as it's run here weren't blind: the calculation, and our rules for which values count, were refined after results on those cases had been seen, though nothing was fitted to them. With earlier builds and no larger supercell, a blind test missed our pass mark on 15 acceptors, whose depths were 0.20 eV from measured ones on average (75% of the mean depth), and mostly too large. Localised holes have come out as much as 0.8 eV too deep, which for Zn in Ga₂O₃ was 108% of the measured depth. Formation energies were checked only for 8 interstitial 3d metals in Si, and were 0.43 eV (16%) from measured ones on average, and mostly too low.", "formation_energies": "They are VASP's, all shifted by under 0.01 eV, which is our DFT code's difference from it on single points at a charge of −1, each with its own elements. That is because VASP's PAW files here are lighter."}, "values": {"host_band_gap_in_HSE06_eV": 2.27, "stable_charges": [2, 0, -1], "further_charges_may_be_stable": true, "transition_levels": [{"charges": "+2/0", "above_valence_band_eV": null, "below_conduction_band_eV": null}, {"charges": "0/-1", "rests_on": "the carrier's orbital in the distorted cell without it, which avoids self-interaction", "above_valence_band_eV": 0.84, "below_conduction_band_eV": 1.43, "kind": "hole localised at the defect"}], "formation_energy_with_fermi_level_at_valence_band_top_eV": {"+3": 3.67, "+2": 2.88, "+1": 3.06, "0": 3.06, "-1": 3.9}, "formation_energy_with_fermi_level_in_mid_gap_eV": 2.76, "growth_for_these_energies": {"favours_the_defect": "most", "chemical_potentials_from_elements_at_0_K_eV": {"Ba": -2.41, "Al": -1.19}, "in_equilibrium_with": ["the phases into which the crystal would decompose, in its place", "solid AlP from the Materials Project", "solid BaP₃ from the Materials Project", "solid Ba₃Al₃P₅ from the Materials Project"]}, "unpaired_electrons": {"+2": 1, "0": 1, "-1": 0}}, "bader_charges": {"method": "Bader's partition of r²SCAN's density in our DFT code, on VASP's structures and spins, in units of e. They are usually much smaller than formal charges.", "by_the_cell's_charge": {"+2": {"guest": 1.39, "atom_that_it_replaces": 2.2, "nearest_neighbours": [{"element": "In", "count": 1, "mean_charge": 0.93, "in_the_perfect_crystal": 0.97}, {"element": "Al", "count": 1, "mean_charge": 2.2, "in_the_perfect_crystal": 2.2}, {"element": "P", "count": 4, "mean_charge": -1.23, "in_the_perfect_crystal": -1.59}]}, "−1": {"guest": 1.32, "atom_that_it_replaces": 2.2, "nearest_neighbours": [{"element": "P", "count": 4, "mean_charge": -1.48, "in_the_perfect_crystal": -1.59}]}}}, "second_code": {"method": "Our DFT code repeated the stable states in r²SCAN as single points on VASP's structures and spins, with its own PAW files and its own energies of the elements. It then searched each for a lower electronic state, with the spin free and the atoms held. The structures, the band edges, any change in a larger supercell and any hydrogen-like estimate are taken from the first calculation, so those aren't checked. For a localised carrier only the closed shell at its structure was repeated, since its energy is taken from that.", "levels_above_valence_band": {"(0/−1)": {"VASP_eV": 0.84, "dft_eV": 0.82, "difference_as_percent_of_the_gap": -0.5}}, "formation_energy_from_the_elements_in_mid_gap": {"VASP_eV": 1.54, "dft_eV": 1.54, "difference_as_percent": -0.1}, "search_by_charge": {"+2": "It found no state more than 0.05 eV lower.", "−1": "It found no state more than 0.05 eV lower."}}}, "HSE06": {"method": {"name": "HSE06 supercell at one k-point, with the atoms relaxed from where r²SCAN left them after a search in PBEsol, and corrected for its size, with r²SCAN's changes of energy in a larger supercell of 96 atoms", "program": "Our DFT code, after the semilocal runs in VASP 6.6.1, with our own scripts for the search, the relaxations and the size correction", "known_error": "As it's run here, 22 levels of single acceptors were 0.12 eV from measured ones on average, or 29% of their mean depth. It gave no value for 2 more, which may be the harder ones. The tests of the method as it's run here weren't blind: the calculation, and our rules for which values count, were refined after results on those cases had been seen, though nothing was fitted to them. It usually binds a localised hole less deeply than the study in r²SCAN does."}, "values": {"host_band_gap_eV": 2.27, "stable_charges": [2, 0, -1], "further_charges_may_be_stable": true, "transition_levels": [{"charges": "+2/0", "above_valence_band_eV": 0.11, "below_conduction_band_eV": 2.15}, {"charges": "0/-1", "above_valence_band_eV": 0.67, "below_conduction_band_eV": 1.59}], "capture_of_a_carrier": {"charge_before": 0, "captures": "electron", "zero_phonon_line_eV": 1.59, "relaxation_energy_eV": 0.32, "mean_phonon_energy_meV": 24, "huang_rhys_factor": null, "classical_barrier_to_nonradiative_capture_eV": 1.24, "emission_peak_if_radiative_eV": 1.27, "emission_width_at_300_K_eV": 0.32}}}, "DD-RSH-CAM": {"method": {"name": "DD-RSH-CAM supercell at one k-point, with the atoms relaxed from where r²SCAN left them after a search in PBEsol, and corrected for its size, with r²SCAN's changes of energy in a larger supercell of 96 atoms", "program": "Our DFT code, after the semilocal runs in VASP 6.6.1, with our own scripts for the search, the relaxations and the size correction", "known_error": "As it's run here, 20 levels of single acceptors were 0.53 eV from measured ones on average, or 122% of their mean depth, and mostly too deep. We count that as a miss. It gave no value for 4 more, which may be the harder ones. The tests of the method as it's run here weren't blind: the calculation, and our rules for which values count, were refined after results on those cases had been seen, though nothing was fitted to them. Localised holes have come out over 1 eV too deep, which for Li in MgO is over 150% of the measured depth."}, "values": {"host_band_gap_eV": 2.38, "stable_charges": [2, 0, -1], "further_charges_may_be_stable": true, "transition_levels": [{"charges": "+2/0", "above_valence_band_eV": 0.19, "below_conduction_band_eV": 2.19}, {"charges": "0/-1", "above_valence_band_eV": 0.77, "below_conduction_band_eV": 1.6}], "capture_of_a_carrier": {"charge_before": 0, "captures": "electron", "zero_phonon_line_eV": 1.6, "relaxation_energy_eV": 0.34, "mean_phonon_energy_meV": 23, "huang_rhys_factor": null, "classical_barrier_to_nonradiative_capture_eV": 1.18, "emission_peak_if_radiative_eV": 1.26, "emission_width_at_300_K_eV": 0.32}}}}, "agreement": "The functionals r²SCAN, HSE06 and DD-RSH-CAM agree that this defect can turn positive (a donor level) or negative (an acceptor level), and that it is stable at a charge of +2, 0 and −1. A level counts here however deep it is, and needn't dope the crystal. Further charges may be stable in each. Of the levels that can be compared, (0/−1) differs most: r²SCAN, HSE06 and DD-RSH-CAM put it 37%, 30% and 32% of the way up their gaps, and differ by 7% of the gap. Levels that aren't settled in r²SCAN are left out of this comparison, and may differ more. These results aren't independent: the hybrids start from r²SCAN's structures and spins, or from each other's, and try no other charge, and r²SCAN takes HSE06's band edges.", "formation_energy_from_the_elements_in_mid_gap": {"about": "The guest comes from its element at 0 K, and any atom that it replaces returns to its own, so no compound limits their chemical potentials. The Fermi level is in the middle of HSE06's gap, and each method has its own lowest charge there. The elements have r²SCAN's structures and magnetic orders in each method, but for weak moments and moves worth under 0.05 eV, and any change that r²SCAN found in a larger supercell is added in each. Unless it's noted otherwise, the r²SCAN and rev-vdW-DF2 values are VASP's, shifted by our DFT code's difference from it on single points in r²SCAN. The HSE06 value comes from the same code and supercells as its levels, with no dispersion forces. The rev-vdW-DF2 value comes from single points in VASP on r²SCAN's structures and spins, at each charge within 0.5 eV of the lowest in r²SCAN. HSE06's and rev-vdW-DF2's formation energies haven't been checked against measurements.", "r²SCAN": {"program": "VASP, shifted towards our DFT code", "charge": -1, "energy_eV": 1.54}, "HSE06": {"program": "our DFT code", "charge": -1, "energy_eV": 1.62, "by_charge_with_fermi_level_at_valence_band_top_eV": {"+2": 1.85, "0": 2.08, "−1": 2.75}}, "rev-vdW-DF2": {"program": "VASP, shifted towards our DFT code", "charge": -1, "energy_eV": 1.49}, "agreement": {"on_the_sign": "they agree", "spread_eV": 0.13, "spread_as_percent_of_the_mean_size": 8}}, "explaining_quantities": {"about": "These are for the first supercell, and the charges that came out stable, except those whose energy is only an estimate. Each functional relaxes from the last one's structure, and stops once it's predicted to gain under 8 meV more (16 in r²SCAN, after its first step), so distances may be a few hundredths of an Å off its own minimum, or still the last one's. One k-point can split bonds that should be equal, by as much as 6% for a soft centre in a narrow gap, and so a splitting of that size doesn't show a real distortion. A guest's move off its site may be false too. Orbitals are Kohn–Sham ones at the supercell's one k-point, which misses the band edges, and count from that functional's own valence-band top with no correction for the cell's charge, so they aren't transition levels. The nearest atoms needn't all be bonded.", "host_band_edges_on_r²SCAN's_structure_with_the_mean_potentials_aligned": {"r²SCAN": {"valence_band_top_eV": 0.0, "conduction_band_bottom_eV": 1.92}, "HSE06": {"valence_band_top_eV": -0.27, "conduction_band_bottom_eV": 2.0}}, "host_static_permittivity_in_r²SCAN_principal_values": [10.9, 10.9, 11.0], "r²SCAN": {"moments_and_shares": "within VASP's atomic spheres", "nearest_atoms_of_the_replaced_atom_Å": {"P": [2.39, 2.39, 2.39, 2.39]}, "by_charge": {"+2": {"nearest_atoms_Å": {"P": [3.01, 3.03, 3.04, 3.08, 3.74], "In": [3.62], "Al": [3.65, 3.69]}, "guest_off_its_site_Å": 0.87, "largest_move_of_a_host_atom_Å": 1.14, "the_cell's_moment_μB": 1, "moment_on_the_guest_μB": 0.02, "highest_filled_orbital": {"eV": -0.17, "percent_on_the_guest": 3}, "lowest_empty_orbital": {"eV": 0.25, "percent_on_the_guest": 6}}, "0": {"nearest_atoms_Å": {"P": [2.89, 2.9, 3.01, 3.01]}, "guest_off_its_site_Å": 0.67, "largest_move_of_a_host_atom_Å": 0.91, "percent_of_the_trapped_carrier_on_the_guest": 10}, "-1": {"nearest_atoms_Å": {"P": [2.95, 2.96, 2.99, 3.0], "Al": [3.61]}, "guest_off_its_site_Å": 0.63, "largest_move_of_a_host_atom_Å": 1.17, "the_cell's_moment_μB": 0, "highest_filled_orbital": {"eV": 0.29, "percent_on_the_guest": 8}, "lowest_empty_orbital": {"eV": 2.2, "percent_on_the_guest": 1}}}}, "HSE06": {"moments_and_shares": "Hirshfeld's and Voronoi's, in our DFT code", "nearest_atoms_of_the_replaced_atom_Å": {"P": [2.39, 2.39, 2.39, 2.39]}, "by_charge": {"+2": {"nearest_atoms_Å": {"P": [3.0, 3.01, 3.03, 3.04], "In": [3.65], "Al": [3.66, 3.66]}, "guest_off_its_site_Å": 0.84, "largest_move_of_a_host_atom_Å": 1.12, "the_cell's_moment_μB": 1, "moment_on_the_guest_μB": 0.09, "highest_filled_orbital": {"eV": -0.22, "percent_on_the_guest": 3}, "lowest_empty_orbital": {"eV": 0.65, "percent_on_the_guest": 8}}, "0": {"nearest_atoms_Å": {"P": [2.88, 2.92, 2.97, 2.99]}, "guest_off_its_site_Å": 0.64, "largest_move_of_a_host_atom_Å": 0.91, "the_cell's_moment_μB": 1, "moment_on_the_guest_μB": 0.09, "highest_filled_orbital": {"eV": -0.05, "percent_on_the_guest": 5}, "lowest_empty_orbital": {"eV": 0.91, "percent_on_the_guest": 7}}, "-1": {"nearest_atoms_Å": {"P": [2.93, 2.93, 2.99, 2.99], "Al": [3.63]}, "guest_off_its_site_Å": 0.59, "largest_move_of_a_host_atom_Å": 1.13, "the_cell's_moment_μB": 0, "highest_filled_orbital": {"eV": 0.24, "percent_on_the_guest": 7}, "lowest_empty_orbital": {"eV": 2.59, "percent_on_the_guest": 1}}}}, "DD-RSH-CAM": {"moments_and_shares": "Hirshfeld's and Voronoi's, in our DFT code", "nearest_atoms_of_the_replaced_atom_Å": {"P": [2.39, 2.39, 2.39, 2.39]}, "by_charge": {"+2": {"nearest_atoms_Å": {"P": [3.0, 3.01, 3.02, 3.04], "In": [3.64], "Al": [3.65, 3.66]}, "guest_off_its_site_Å": 0.86, "largest_move_of_a_host_atom_Å": 1.12, "the_cell's_moment_μB": 1, "moment_on_the_guest_μB": 0.09, "highest_filled_orbital": {"eV": -0.22, "percent_on_the_guest": 3}, "lowest_empty_orbital": {"eV": 0.8, "percent_on_the_guest": 8}}, "0": {"nearest_atoms_Å": {"P": [2.89, 2.93, 2.96, 2.98]}, "guest_off_its_site_Å": 0.64, "largest_move_of_a_host_atom_Å": 0.92, "the_cell's_moment_μB": 1, "moment_on_the_guest_μB": 0.08, "highest_filled_orbital": {"eV": -0.05, "percent_on_the_guest": 5}, "lowest_empty_orbital": {"eV": 1.11, "percent_on_the_guest": 7}}, "-1": {"nearest_atoms_Å": {"P": [2.93, 2.93, 2.99, 2.99], "Al": [3.63]}, "guest_off_its_site_Å": 0.6, "largest_move_of_a_host_atom_Å": 1.14, "the_cell's_moment_μB": 0, "highest_filled_orbital": {"eV": 0.24, "percent_on_the_guest": 7}, "lowest_empty_orbital": {"eV": 2.71, "percent_on_the_guest": 1}}}}}, "structure": {"host": {"relaxed_in": "r²SCAN", "relaxed_by": "our DFT code", "cell": {"a": 4.016, "c": 5.694}, "sites": [["In", "1a", 0, 0, 0], ["Al", "1c", 0.5, 0.5, 0.5], ["P", "2g", 0, 0.5, 0.2724]], "starting_structure": "a calculated one, made by putting other elements into a structure from the Materials Project or the Crystallography Open Database and relaxing it with the learned potential PET-OMat"}, "defect_in_r²SCAN": {"supercell_vectors_Å": [[-4.016, -8.033, -5.694], [4.016, -8.033, 5.694], [-8.033, 4.016, 5.694]], "the_16_nearest_atoms_from_the_guest_by_charge_Å": {"+2": [["P", -2.69, -0.65, -1.17], ["P", -0.62, 2.15, 2.04], ["P", 2.49, -0.65, -1.62], ["P", -0.54, -2.64, 1.48], ["In", 1.6, 1.48, -2.89], ["Al", -0.61, 3.59, 0.17], ["Al", 3.59, -0.69, 0.5], ["P", 1.41, 3.29, -1.08], ["In", 1.53, 1.46, 3.2], ["In", -2.62, 1.32, -2.69], ["P", 3.43, 1.39, 1.55], ["In", -2.78, 1.23, 2.89], ["In", 1.55, -2.77, -2.79], ["In", 1.4, -2.71, 3.04], ["P", -2.56, 3.33, -1.13], ["P", -0.55, 1.32, -4.2]], "0": [["P", -0.01, 2.65, 1.14], ["P", 0.02, -2.72, 1.03], ["P", -2.2, -0.1, -2.05], ["P", 2.19, -0.11, -2.06], ["In", 2.1, 2.02, 2.32], ["In", -2.15, 2.02, 2.32], ["In", -2.09, -2.21, 2.29], ["In", 2.11, -2.22, 2.26], ["Al", 4.04, -0.07, -0.66], ["Al", 0.0, 4.06, -0.68], ["Al", -4.09, -0.12, -0.73], ["P", 1.99, -0.11, 3.67], ["P", -1.99, -0.1, 3.72], ["Al", 0.06, -4.25, -0.66], ["P", -4.01, 1.87, 0.61], ["P", 3.98, 1.92, 0.65]], "-1": [["P", -2.39, 0.63, -1.62], ["P", 2.37, 0.68, -1.65], ["P", -0.04, -2.35, 1.85], ["P", 0.02, 2.71, 1.3], ["Al", -0.02, -3.61, -0.07], ["In", 2.07, -1.49, 2.84], ["In", -2.13, -1.46, 2.87], ["In", 2.05, -1.37, -3.02], ["In", -2.17, -1.4, -3.0], ["P", -1.98, -3.34, -1.36], ["P", 1.96, -3.36, -1.39], ["Al", 4.11, 0.65, -0.15], ["Al", -4.16, 0.6, -0.18], ["In", -2.02, 2.68, 2.73], ["In", 2.01, 2.68, 2.77], ["P", 3.98, -1.37, 1.16]]}}}, "notes": {"on all the methods": ["Charges from +3 to −1 were calculated, in a supercell of 48 atoms whose images lie 10.6 Å apart. There, at one mean-value k-point, away from Γ, VASP relaxed 78 defect structures with PBEsol, and then, with r²SCAN, the best at each charge that the defect held. A relaxation stops, often at its first step in the second functional, once it is predicted to gain under 4 meV more in the first or 8 meV in the second (16 after its first step), and that gain is counted. One that runs out of steps may have up to 50 meV left. The size correction (after Kumagai and Oba) uses a static permittivity of 10.9 to 11.0 by axis. Of the structures in PBEsol, 48 began from random distortions, at charges of +2, +1, 0 and −1, and two of these came to no usable end. Where PBEsol left other forms near the best there, the lowest few were relaxed in r²SCAN too. Last, three in PBEsol began from the best structure of a nearby charge. That stage, with its finds carried to nearby charges, lowered the first supercell's own state by 0.67 eV at +3 and 0.76 eV at +2. Since the first supercell's size can decide between close structures, four more of them, at charges of 0 and −1, were relaxed in r²SCAN in a larger one too. No clearly lower state came of that.", "Only the nearest neighbours are listed, so longer bonds may be left out.", "Every value leaves out spin–orbit coupling, which in r²SCAN narrows the host's gap by 0.05 eV (3%).", "The host was relaxed with its symmetry kept. On a coarser k-mesh that both codes took, VASP's gap with the supercell's PAW files differs from our DFT code's in HSE06 by +0.003 eV (+0.1%), and in DD-RSH-CAM by +0.011 eV (+0.5%).", "DD-RSH-CAM's share of exact exchange comes from the electronic permittivity in r²SCAN, and wasn't made self-consistent. Fitted to the screening in the random-phase approximation on r²SCAN's bands, its inverse range is 1.22 Å⁻¹.", "The search can still miss a lower structure. In 91 settled defects of a random sample, twelve further random starting structures at each charge that they held lowered the least energy at some Fermi level by over 0.1 eV in 11, in r²SCAN's first supercell. The median of those falls was 0.4 eV (17% of the gap), and the largest 1.9 eV. Counting unstable charges too, 27 of 424 states fell by over 0.1 eV. This record's values include no such further random structures.", "To scale any error here, 0.1 eV is 4.4% of this crystal's gap in HSE06. The tests and other runs of ours that the methods' notes cite mostly used earlier builds of the programs."], "on r²SCAN": ["Aligned by the mean electrostatic potential, HSE06's valence-band top lies 0.27 eV below r²SCAN's, and its conduction-band bottom 0.08 eV above r²SCAN's, whose gap is 1.92 eV with the supercell's settings. Unless it is said below, a deep level stays put while those edges move, so its depth changes by that edge's shift.", "With r²SCAN, VASP also relaxed the states that are stable or nearly so in a larger supercell, of 96 atoms whose images lie 13.9 Å apart, and corrected them likewise. That changed their energies by +0.21 eV at +2, +0.05 eV at 0, +0.04 eV at 0 with the hole trapped and +0.05 eV at −1. One more state was run in that cell, but at a charge of +1, a carrier that was held in the first cell didn't stay localised there by our test, which can be too strict, so its energy is less sure. The results include those changes, while the structures and the relaxation that follows a capture are the first cell's. Any other charge takes the change of the nearest one that was repeated without a trapped carrier. Counting from the valence-band top, the first cell alone gave (+2/0) unsettled at 0.18 eV; (0/−1) at 0.82 eV.", "The level (+2/0) isn't settled, since if the localised hole comes out too deep, it comes out too near the valence band. The crossing (+2/−1) doesn't depend on that, and lies 0.34 eV above the valence-band top. At the level (0/−1) the hole is localised on and around one P (one with 1 Al, 1 Ba and 2 In neighbours). Its energy is taken from the orbital that it empties, in the distorted cell with that orbital filled, since r²SCAN would spread it out, and moves with the valence-band top from r²SCAN to HSE06.", "At a charge of −1, it has 4 P at 2.95 to 3.00 Å, where Al had 4 P at 2.39 Å, and lies 0.6 Å off the site, and one P atom has moved 1.2 Å away from the defect's site. At a charge of +2, with one unpaired electron and 55% of the atoms' spin on one P, it has 4 P at 3.01 to 3.08 Å, 1 In at 3.62 Å and 1 Al at 3.65 Å, where Al had 4 P at 2.39 Å, and lies 0.9 Å off the site, and 3 P atoms have moved 0.9 to 1.1 Å off their sites, and two P have formed a bond of 2.20 Å. At a charge of 0 the defect has the localised hole. 36% of its orbital is on one P, with 22% on another P and 10% on one Ba, up to 5.4 Å away. The first P's bond to Al, of 2.29 Å, lengthens by 0.01 Å, its 2 bonds to In, of 2.48 Å, lengthen by 0.04 Å, and its bond to Ba, of 3.00 Å, shortens by 0.12 Å. The P moves 0.45 Å relative to those neighbours.", "These energies put the crystal 14 meV per atom above its competing phases of other formulas, which is within the functional's error, so it is taken as level with them, which narrows the chemical potentials' range or fixes them.", "The following capture's numbers are only for information, and aren't settled, since the carrier is loosely trapped, and in an earlier test in GaN such a one's emission came out 0.8 eV too low, or 23% of its gap. At a charge of 0 the defect can capture an electron from the conduction-band bottom, which frees 1.43 eV. The atoms then move, by 9.0 amu^½ Å in mass-weighted distance, and give 0.31 eV to phonons, so the emission peaks at 1.12 eV. Of that relaxation, 0.07 eV is the correction for the cell's size, mostly for the ions' polarisation beyond it. The motion and its forces are only those within the cell. By the forces that set off that motion, the phonons' mean energy is 22 meV, and so the Huang–Rhys factor is 14. That makes the band 0.20 eV wide at half its height in the cold, and 0.31 eV at 300 K. The two states' parabolas cross 1.00 eV up, which is the classical barrier to capture without light. Any error in HSE06's gap passes into these energies.", "These numbers aren't settled, and are only for information. Counted from the valence-band top, the runs put the level (+2/0) at 0.09 eV.", "The supercell's shape and volume were held, and the strain around this Ba reaches its images, so the formation energies may be too high or too low.", "At a charge of +3, where it isn't stable, the last carriers may be the band's own, which only so small a cell holds near the defect. In GaN, two holes that spread as far over their neighbours as this one still came out about 0.2 eV too deep, or 6% of its gap, in the larger supercell.", "The chemical potentials rest on energies at 0 K in r²SCAN, by our DFT code, of the elements, the host and any competing phases, each relaxed within its symmetry and searched for lower magnetic states in small cells. Those phases were picked from lists of known and predicted crystals by earlier calculations and learned potentials' estimates, so one may have been missed. Unmeasured cells that seem to be only the host with a little of the guest weren't counted."], "on HSE06": ["Our DFT code then relaxed the perfect cell and seven of the defect's structures in HSE06, on the same lattice. The perfect cell's atoms hardly moved. The valence-band top and the gap of 2.27 eV are HSE06's by our DFT code for the crystal's own cell, whose atoms were relaxed likewise, but on a k-mesh and with its symmetry kept. That hardly changed the gap.", "At each structure's end our DFT code searched for a lower electronic state, with the net spin free. The atoms were held in that search, so it can miss a state that is lower only once they have moved. At a charge of +1 the state that counts is that search's, with opposed moments and no net spin, and lies 0.06 eV below the state with two unpaired electrons from which the search began, which is part of its gain on relaxing.", "With r²SCAN, VASP also relaxed the states that are stable or nearly so in a larger supercell, of 96 atoms whose images lie 13.9 Å apart, and corrected them likewise. That changed their energies by +0.21 eV at +2, +0.04 eV at 0 and +0.05 eV at −1. One more state was run in that cell, but at a charge of +1, a carrier that was held in the first cell didn't stay localised there by our test, which can be too strict, so its energy is less sure. HSE06 wasn't run in that cell, and its energies at those charges are given the same changes. Any other charge takes the change of the nearest one that was repeated without a trapped carrier. Where its own hole is spread and not trapped, that state takes the change of the one without it.", "As the Fermi level rises through the gap, the defect's charge goes from +2 to 0, then −1. (+2/0) lies 0.11 eV above the valence-band top and 2.15 eV below the conduction-band bottom. It takes more than one electron at once, but there the charge +1 lies 0.10 eV higher, so near that a negative U isn't shown. (0/−1) lies 0.67 eV above the valence-band top and 1.59 eV below the conduction-band bottom.", "Counting from the valence-band top, the study from r²SCAN's energies, in the same gap, has (+2/0) unsettled at 0.09 eV; (0/−1) at 0.84 eV. That study's energy at a charge of 0 isn't plain r²SCAN's, whose self-interaction tends to spread a carrier. The trapped hole's energy is taken from its orbital, as calculated in the same structure without that carrier.", "At a charge of −1, it has 4 P at 2.93 to 2.99 Å, where Al had 4 P at 2.39 Å, and lies 0.6 Å off the site, and one P atom has moved 1.1 Å away from the defect's site. At a charge of 0, with one unpaired electron and 60% of the atoms' spin on two P, it has 4 P at 2.88 to 2.99 Å, where Al had 4 P at 2.39 Å, and lies 0.6 Å off the site, and 2 P atoms have moved 0.7 to 0.9 Å away from the defect's site. At a charge of +2, with one unpaired electron and 55% of the atoms' spin on one P, it has 4 P at 3.00 to 3.04 Å and 1 In at 3.65 Å, where Al had 4 P at 2.39 Å, and lies 0.8 Å off the site, and 3 P atoms have moved 0.9 to 1.1 Å off their sites, and two P have formed a bond of 2.20 Å.", "At a charge of +1 it can rearrange, but the best such structure that was found misses being stable by 0.10 eV where it comes nearest: it has 4 P at 2.92 to 3.03 Å, where Al had 4 P at 2.39 Å, and lies 0.8 Å off the site, and 2 P atoms have moved 0.9 Å away from the defect's site.", "The defect's own relaxation in HSE06 gained 0.03 eV at +3, 0.02 eV at +2, 0.07 eV at +1, 0.01 eV at 0 and 0.02 eV at −1. With self-interaction taken out, the study in r²SCAN traps a hole 0.84 eV from the valence-band top, at a charge of 0. Methods can differ by half an eV or more on such a carrier, even on one structure.", "At a charge of 0 the defect can capture an electron from the conduction-band bottom, which frees 1.59 eV. The atoms then move, by 8.7 amu^½ Å in mass-weighted distance, and give 0.32 eV to phonons, so the emission peaks at 1.27 eV. Of that relaxation, 0.07 eV is the correction for the cell's size, mostly for the ions' polarisation beyond it. The motion and its forces are only those within the cell. By the forces that set off that motion, the phonons' mean energy is 24 meV. That makes the band 0.21 eV wide at half its height in the cold, and 0.32 eV at 300 K. The two states' parabolas cross 1.2 eV up, which is the classical barrier to capture without light. Any error in HSE06's gap passes into these energies. Stiff modes rule the phonons' mean energy, and far softer ones the atoms' motion, so that Huang–Rhys factor can't be trusted. This hybrid's light, as it's calculated here, wasn't checked against measurement.", "That near the valence-band top, and at so high a charge, (+2/0) may not lie in the gap at all, given the error of the correction for the cell's size.", "The search can miss holes that are trapped on separate anions, and the hybrid was given a further start for them only where its notes say so, on one choice of atoms. So a state with several holes may lie lower than any here, by some tenths of an eV or more, which would move or add levels on the valence band's side."], "on DD-RSH-CAM": ["Our DFT code then relaxed the perfect cell and seven of the defect's structures in DD-RSH-CAM, on the same lattice. The perfect cell's atoms moved by up to 0.01 Å, which gained 0.00 eV, and the defect's structures were given the same moves beforehand. The valence-band top and the gap of 2.38 eV are DD-RSH-CAM's by our DFT code for the crystal's own cell, whose atoms were relaxed likewise, but on a k-mesh and with its symmetry kept. That hardly changed the gap. DD-RSH-CAM's share of exact exchange falls from 100% at short range to 12% at long range, which is the inverse of the crystal's electronic permittivity, and is half way between at 0.4 Å.", "At each structure's end our DFT code searched for a lower electronic state, with the net spin free. The atoms were held in that search, so it can miss a state that is lower only once they have moved. At a charge of +1 the state that counts is that search's, with opposed moments and no net spin, and lies 0.06 eV below the state with two unpaired electrons from which the search began, which is part of its gain on relaxing.", "With r²SCAN, VASP also relaxed the states that are stable or nearly so in a larger supercell, of 96 atoms whose images lie 13.9 Å apart, and corrected them likewise. That changed their energies by +0.21 eV at +2, +0.04 eV at 0 and +0.05 eV at −1. One more state was run in that cell, but at a charge of +1, a carrier that was held in the first cell didn't stay localised there by our test, which can be too strict, so its energy is less sure. DD-RSH-CAM wasn't run in that cell, and its energies at those charges are given the same changes. Any other charge takes the change of the nearest one that was repeated without a trapped carrier. Where its own hole is spread and not trapped, that state takes the change of the one without it.", "As the Fermi level rises through the gap, the defect's charge goes from +2 to 0, then −1. (+2/0) lies 0.19 eV above the valence-band top and 2.19 eV below the conduction-band bottom. It takes more than one electron at once, but there the charge +1 lies 0.08 eV higher, so near that a negative U isn't shown. (0/−1) lies 0.77 eV above the valence-band top and 1.60 eV below the conduction-band bottom.", "Counting from the valence-band top, the study from r²SCAN's energies, in HSE06's gap of 2.3 eV, has (+2/0) unsettled at 0.09 eV; (0/−1) at 0.84 eV. That puts (0/−1) 1.43 eV below HSE06's conduction-band bottom. That study's energy at a charge of 0 isn't plain r²SCAN's, whose self-interaction tends to spread a carrier. The trapped hole's energy is taken from its orbital, as calculated in the same structure without that carrier.", "At a charge of −1, it has 4 P at 2.93 to 2.99 Å, where Al had 4 P at 2.39 Å, and lies 0.6 Å off the site, and one P atom has moved 1.1 Å away from the defect's site. At a charge of 0, with one unpaired electron and 60% of the atoms' spin on two P, it has 4 P at 2.89 to 2.98 Å, where Al had 4 P at 2.39 Å, and lies 0.6 Å off the site, and 2 P atoms have moved 0.7 to 0.9 Å away from the defect's site. At a charge of +2, with one unpaired electron and 54% of the atoms' spin on one P, it has 4 P at 3.00 to 3.04 Å, 1 In at 3.64 Å and 1 Al at 3.65 Å, where Al had 4 P at 2.39 Å, and lies 0.9 Å off the site, and 3 P atoms have moved 0.9 to 1.1 Å off their sites, and two P have formed a bond of 2.20 Å.", "At a charge of +1 it can rearrange, but the best such structure that was found misses being stable by 0.08 eV where it comes nearest: it has 4 P at 2.92 to 3.03 Å, where Al had 4 P at 2.39 Å, and lies 0.8 Å off the site, and 2 P atoms have moved 0.9 Å away from the defect's site.", "The defect's own relaxation in DD-RSH-CAM gained 0.02 eV at +3, 0.02 eV at +2, 0.08 eV at +1, 0.01 eV at 0 and 0.01 eV at −1. With self-interaction taken out, the study in r²SCAN traps a hole 0.84 eV from the valence-band top, at a charge of 0. Methods can differ by half an eV or more on such a carrier, even on one structure.", "At a charge of 0 the defect can capture an electron from the conduction-band bottom, which frees 1.60 eV. The atoms then move, by 9.0 amu^½ Å in mass-weighted distance, and give 0.34 eV to phonons, so the emission peaks at 1.26 eV. Of that relaxation, 0.07 eV is the correction for the cell's size, mostly for the ions' polarisation beyond it. The motion and its forces are only those within the cell. By the forces that set off that motion, the phonons' mean energy is 23 meV. That makes the band 0.21 eV wide at half its height in the cold, and 0.32 eV at 300 K. The two states' parabolas cross 1.2 eV up, which is the classical barrier to capture without light. Any error in DD-RSH-CAM's gap passes into these energies. Stiff modes rule the phonons' mean energy, and far softer ones the atoms' motion, so that Huang–Rhys factor can't be trusted. This hybrid's light, as it's calculated here, wasn't checked against measurement.", "That near the valence-band top, and at so high a charge, (+2/0) may not lie in the gap at all, given the error of the correction for the cell's size.", "The search can miss holes that are trapped on separate anions, and the hybrid was given a further start for them only where its notes say so, on one choice of atoms. So a state with several holes may lie lower than any here, by some tenths of an eV or more, which would move or add levels on the valence band's side."]}, "run_times": ["HSE06 single point, with a search for lower states, in our DFT code, 2 runs (48 atoms): 66 to 83 s each on 8 vCPUs (AMD EPYC, Intel Xeon).", "HSE06 relaxation, with a search for lower states, in our DFT code, 9 runs (48 atoms): 31 to 563 s each on 8 vCPUs (AMD EPYC, Intel Xeon).", "HSE06 band edges of the host in our DFT code (4 atoms): 3 s on 16 vCPUs (AMD EPYC).", "HSE06 relaxation of the host's own cell in our DFT code (4 atoms): 10 s on 8 vCPUs (Intel Xeon).", "HSE06 band edges of the host in our DFT code (4 atoms): 5 s on 8 vCPUs (AMD EPYC).", "DD-RSH-CAM single point, with a search for lower states, in our DFT code, 2 runs (48 atoms): 85 to 118 s each on 8 vCPUs (AMD EPYC, Intel Xeon).", "DD-RSH-CAM relaxation, with a search for lower states, in our DFT code, 9 runs (48 atoms): 56 to 286 s each on 8 vCPUs (AMD EPYC, Intel Xeon).", "DD-RSH-CAM band edges of the host in our DFT code (4 atoms): 5 s on 16 vCPUs (AMD EPYC).", "DD-RSH-CAM relaxation of the host's own cell in our DFT code (4 atoms): 28 s on 8 vCPUs (Intel Xeon).", "DD-RSH-CAM band edges of the host in our DFT code (4 atoms): 12 s on 8 vCPUs (Intel Xeon).", "HSE06 single point of a reference in our DFT code, 2 runs (1 atoms): 9 to 11 s each on 8 vCPUs (AMD EPYC).", "r²SCAN single point, with a search for lower states, in our DFT code, 4 runs (48 atoms): 43 to 62 s each on 8 vCPUs (Intel Xeon).", "r²SCAN single point of a reference in our DFT code, 2 runs (1 atoms): 6 to 7 s each on 8 vCPUs (Intel Xeon)."]}